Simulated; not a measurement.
{"subject": "A step of wet etching: the Sn–O bond of Sn(OH)₃–OZn(OH)(H₂O)₂, attacked in water by HF, with 3 further water molecules", "context": "The cluster is a free molecule that stands for one site of an oxide of In, Ga, Zn or Sn, such as IGZO or ITO, with no lattice to hold it. A metal starts with at most four neighbours here, fewer than it has in many solids, and so may react far more easily than its film. Its levels include its uptake of water, which is taken to be fast, so they aren't like for like with a nonmetal's. It can take up only the case's own few waters, which it shares with any second metal, so it may still have too few. The etchant is met in dilute HF. Clusters and etchants are crossed systematically, so this needn't be a workable etch, and one step's rate isn't a film's etch rate.", "cluster_smiles": "[OH][Zn](<-[OH2])(<-[OH2])[O:2][Sn:1]([OH])([OH])[OH]", "etchant_smiles": "[FH:3]", "numbered_atoms": "1 is the centre, 2 leaves it, and 3 or an atom like it attacks. Protons on N, O, S and halogens are free to move, so the names are of the starting forms.", "total_charge": 0, "method": {"search": "A learned potential (OrbMol-v2), with a correction for the solvent that we fitted to DFT, searched at random for the complexes, intermediates and saddles, with protons passing directly or by way of the other molecules. It kept only paths on which the named etchant breaks the named bond, though a water may bind the centre too, and which leave the cluster's other bonds whole. So an attack by another of the molecules, on another bond or on a capping group may be faster. It also left out structures with a further bridge to a metal, which can be much lower. Most of that search ran on a quicker network that we taught to copy the potential, which then refined the lowest. A second search tried more of the waters on each metal, and other ways of sharing them and their protons, at the minima and saddles of the likelier paths, and a third did so again at those that then seemed to decide the barrier. DFT converged those that seemed clearly lower, and ωB97M-V chose among them. B3LYP-D4 binds each of a metal's ligands about 10 kJ/mol more weakly than ωB97M-V. That, and its liking for H₃O⁺, were then allowed for in choosing those forms, the paths and the side wells. All structures are closed shells, so no path by way of radicals, or of the solid's own electrons and holes, was searched.", "structures_and_vibrations": "B3LYP-D4 in PySCF, in a C-PCM continuum of water with SMD's radii (but at least 2 Å for metals), then converged the lowest candidates, followed each saddle downhill to both its ends by relaxations in short steps, and gave the vibrations, by differences of its forces. Its basis is def2-SVP on H to F, and def2-TZVP on heavier atoms without the main groups' f functions, with diffuse functions on N, chalcogens and halogens. Every structure, vibration and energy here is from DFT or beyond. ", "energies": "Final energies are single points by PySCF, in the def2-TZVPD basis with density fitting, in SMD's continuum of water at 25 °C, with SMD18's radii for Br and I and at least 2 Å for each metal. Elements past Kr have def2's scalar-relativistic core potentials, and there is no other relativity, no spin–orbit coupling and no counterpoise correction. The second continuum is C-PCM, with 1.2 times the van der Waals radii (1.32 Å for H, and at least 2.4 Å for metals) and no surface tensions. The values in a vacuum are on the same structures. There most ions with two or more negative charges don't bind their last electrons, which only the basis holds in. CCSD(T) is a composite estimate of its basis limit in a vacuum, with ωB97M-V's solvation energy added: Hartree–Fock in quadruple zeta, MP2's correlation extrapolated from triple and quadruple zeta (both by PySCF), and Psi4's DLPNO-CCSD(T) less its local MP2 in triple zeta, with its normal cut-offs, but for a tight one on pairs and looser ones on triples. The bases are jun-cc-pV(n+d)Z for H, B to F and Al to Cl, cc-pwCVnZ for the d block, and aug-cc-pwCVnZ less its highest diffuse shell for the heavier p block, with core potentials from Cu on. The d block's outer cores and the heavier p block's d shells are correlated, and other cores are frozen. On 14 small reactions of ours, the local approximation was 0.014 eV (0.6% of their mean size) from canonical CCSD(T) on average, and at most 0.04 eV (3%), and bound every complex a little too weakly.", "charges_and_bond_orders": "Charges, Wiberg's bond orders (both in intrinsic atomic orbitals) and frontier levels are ωB97M-V's in SMD. Atoms are numbered by their lines in that point's own structure, and angles are in degrees.", "free_energies": "A free energy adds to each method's energy the zero-point and thermal terms of a rigid rotor and harmonic oscillator, with Grimme's free-rotor entropy for soft modes, at 1 mol/L. Each state is the lowest arrangement that was found for it, with no symmetry number or entropy of conformers, so values are for one bond. Changes of conformer and of hydrogen bonds, the moves of protons away from an intermediate's centre or within the reactants' and products' complexes, and a metal's uptake of water are all taken to be fast.", "barriers_and_rates": "The barrier is the largest rise in free energy along the path, from the separate reactants, their complex, or any intermediate that is reached before that rise's top. B3LYP-D4, with estimated thermal terms, judges which minima off the path are so reached. But where such a minimum seemed deep enough to raise the barrier, and its way in lay within about 30 kJ/mol of that top, ωB97M-V at 25 °C settles it for all methods. Every method's barrier is along the path that is lowest by ωB97M-V, which needn't be its own lowest. Rates are Eyring's, with no tunnelling or recrossing. The continuum is that of pure water at 25 °C at every temperature, which is a rough stand-in for a hot or concentrated bath, and its own entropy is counted in the energy. Bringing molecules together costs a gas's entropy here, so a barrier from the separate reactants probably grows too fast with temperature, by roughly 15 kJ/mol in 100 K, and these rates give no reliable activation energy."}, "known_errors": "These calculations missed their check against measurements, in every method. On 31 measured rates of molecules in water, ωB97M-V's barriers are 13 kJ/mol (17%) off on average, which is over a hundredfold in rate. It orders 49 of 53 clearly different pairs of molecules' rates rightly, but its differences are about as far off as the measured ones are large. Against 19 etch rates of Si, Ge and their compounds, each taken as one site's barrier, it's 27 kJ/mol (30%) off, and orders only 16 of 21 clear pairs rightly, so it doesn't predict selectivities. Its 22 activation energies are 30 kJ/mol (51%) too low on average. No molecule tested an oxidation, fluoride's attack on Si, or any bond of Si or Ge but Si–O, and nothing tested HfO₂, ZrO₂, a low-k film or any III–V compound but AlN. For metals, ωB97M-V's barriers are 15 kJ/mol (29%) too low on average for eight exchanges on dissolved Al and Ga. Against nine etch rates of metals' oxides they are 44 (54%) too low, and order only 8 of 14 clear pairs rightly. In our own tests, three new searches in place of the one, with an earlier and less thorough way of following them up, moved 102 barriers by 4 kJ/mol (6%) on average, 13 of them by over 10, and by at most 26. Converging and vibrating the structures again in a triple-zeta basis on every atom moved 21 smaller cases' barriers by 1.2 kJ/mol (1.4%) on average, and by at most 4. The forces leave out the grid's response. Adding it, on a finer grid, moved 34 structures' free energies by 0.3 kJ/mol on average (0.4% of a typical barrier), and by at most 3.", "separate_reactants": {"about": "The zero of every level is the cluster alone at 1 mol/L, and the etchant together with its waters at 1 mol/L, each in the continuum. Its metal has taken up no more water there, so the other levels include any that it then binds.", "cluster": {"centre": "Sn6", "centre's_charge": 1.97, "centre's_neighbours": [{"atoms": "Sn6–O5", "group": "O(Zn), which leaves", "length_ang": 1.933, "bond_order": 0.9, "charge": -1.22, "hydrogen_bonds_accepted": 0}, {"atoms": "Sn6–O7", "group": "OH", "length_ang": 1.982, "bond_order": 0.71, "charge": -0.91, "hydrogen_bonds_accepted": 0, "angle_from_the_leaving_atom": 121}, {"atoms": "Sn6–O8", "group": "OH", "length_ang": 2.014, "bond_order": 0.61, "charge": -0.91, "hydrogen_bonds_accepted": 1, "angle_from_the_leaving_atom": 104}, {"atoms": "Sn6–O9", "group": "OH", "length_ang": 2.008, "bond_order": 0.62, "charge": -0.9, "hydrogen_bonds_accepted": 1, "angle_from_the_leaving_atom": 104}], "highest_filled_eV": -10.259, "lowest_empty_eV": -0.176}, "etchant_with_its_waters": {"molecules": "HF + 3 H₂O", "highest_filled_eV": -11.694}}, "mechanism": "binding first: the metal takes a new group, beside its waters or in place of one, and the bond breaks afterwards", "lowest_path_found": [{"point": "the reactants' complex", "molecules": "SnZnH₁₅O₁₀⁺ + F⁻", "free_energy_at_25_C_kJ_per_mol": {"ωB97M-V": -112.9, "PBE0-D3(BJ)": -98.5, "r²SCAN-D4": -119.6, "LC-ωPBE-D3(BJ)": -109.5, "ωB97M-V in C-PCM": -123.9}, "energy_without_thermal_terms_by_ωB97M-V_kJ_per_mol": -180.0, "centre": "Sn6", "centre's_charge": 1.94, "centre's_neighbours": [{"atoms": "Sn6–O5", "group": "OH(Zn), which leaves", "length_ang": 2.116, "bond_order": 0.44, "charge": -0.99, "hydrogen_bonds_accepted": 0}, {"atoms": "Sn6–O7", "group": "OH", "length_ang": 2.045, "bond_order": 0.57, "charge": -0.98, "hydrogen_bonds_accepted": 0, "angle_from_the_leaving_atom": 90}, {"atoms": "Sn6–O8", "group": "OH", "length_ang": 2.073, "bond_order": 0.51, "charge": -0.92, "hydrogen_bonds_accepted": 1, "angle_from_the_leaving_atom": 84}, {"atoms": "Sn6–O9", "group": "OH", "length_ang": 2.076, "bond_order": 0.5, "charge": -0.9, "hydrogen_bonds_accepted": 1, "angle_from_the_leaving_atom": 90}, {"atoms": "Sn6–O11", "group": "OH₂", "length_ang": 2.231, "bond_order": 0.32, "charge": -0.76, "hydrogen_bonds_accepted": 0, "angle_from_the_leaving_atom": 84}, {"atoms": "Sn6–O12", "group": "OH", "length_ang": 2.042, "bond_order": 0.58, "charge": -0.98, "hydrogen_bonds_accepted": 0, "angle_from_the_leaving_atom": 176}]}, {"point": "saddle 1", "what": "Between the two ends of its descents, Sn6–F10 forms.", "unstable_mode_per_cm": "89i", "that_mode_mostly_changes": ["Sn6–F10"], "free_energy_at_25_C_kJ_per_mol": {"ωB97M-V": -84.1, "PBE0-D3(BJ)": -73.4, "r²SCAN-D4": -91.5, "LC-ωPBE-D3(BJ)": -79.4, "ωB97M-V in C-PCM": -93.9}, "energy_without_thermal_terms_by_ωB97M-V_kJ_per_mol": -157.4, "centre": "Sn6", "centre's_charge": 1.95, "centre's_neighbours": [{"atoms": "Sn6–O5", "group": "OH(Zn), which leaves", "length_ang": 2.082, "bond_order": 0.49, "charge": -0.97, "hydrogen_bonds_accepted": 0}, {"atoms": "Sn6–O7", "group": "OH", "length_ang": 2.02, "bond_order": 0.62, "charge": -0.97, "hydrogen_bonds_accepted": 0, "angle_from_the_leaving_atom": 145}, {"atoms": "Sn6–O8", "group": "OH", "length_ang": 2.009, "bond_order": 0.64, "charge": -0.95, "hydrogen_bonds_accepted": 0, "angle_from_the_leaving_atom": 107}, {"atoms": "Sn6–O9", "group": "OH", "length_ang": 2.062, "bond_order": 0.54, "charge": -0.9, "hydrogen_bonds_accepted": 1, "angle_from_the_leaving_atom": 83}, {"atoms": "Sn6–F10", "group": "F", "length_ang": 3.037, "bond_order": 0.06, "charge": -0.69, "hydrogen_bonds_accepted": 3, "angle_from_the_leaving_atom": 85}, {"atoms": "Sn6–O12", "group": "OH", "length_ang": 2.057, "bond_order": 0.56, "charge": -0.93, "hydrogen_bonds_accepted": 1, "angle_from_the_leaving_atom": 83}]}, {"point": "intermediate 1", "what": "an intermediate with the bond whole, and a new group other than water on the metal", "molecules": "SnZnH₁₃O₉F + H₂O", "free_energy_at_25_C_kJ_per_mol": {"ωB97M-V": -136.7, "PBE0-D3(BJ)": -120.0, "r²SCAN-D4": -142.0, "LC-ωPBE-D3(BJ)": -131.6, "ωB97M-V in C-PCM": -149.5}, "energy_without_thermal_terms_by_ωB97M-V_kJ_per_mol": -205.8, "centre": "Sn6", "centre's_charge": 1.96, "centre's_neighbours": [{"atoms": "Sn6–O5", "group": "OH(Zn), which leaves", "length_ang": 2.124, "bond_order": 0.43, "charge": -0.99, "hydrogen_bonds_accepted": 0}, {"atoms": "Sn6–O7", "group": "OH", "length_ang": 2.094, "bond_order": 0.47, "charge": -0.91, "hydrogen_bonds_accepted": 1, "angle_from_the_leaving_atom": 94}, {"atoms": "Sn6–O8", "group": "OH", "length_ang": 2.075, "bond_order": 0.51, "charge": -0.91, "hydrogen_bonds_accepted": 1, "angle_from_the_leaving_atom": 84}, {"atoms": "Sn6–O9", "group": "OH", "length_ang": 2.052, "bond_order": 0.57, "charge": -0.98, "hydrogen_bonds_accepted": 0, "angle_from_the_leaving_atom": 177}, {"atoms": "Sn6–F10", "group": "F", "length_ang": 2.047, "bond_order": 0.42, "charge": -0.71, "hydrogen_bonds_accepted": 0, "angle_from_the_leaving_atom": 87}, {"atoms": "Sn6–O12", "group": "OH", "length_ang": 2.074, "bond_order": 0.51, "charge": -0.92, "hydrogen_bonds_accepted": 1, "angle_from_the_leaving_atom": 84}]}, {"point": "saddle 2", "what": "Between the two ends of its descents, Sn6–O5 breaks.", "unstable_mode_per_cm": "123i", "that_mode_mostly_changes": ["O5–Sn6"], "free_energy_at_25_C_kJ_per_mol": {"ωB97M-V": -74.8, "PBE0-D3(BJ)": -61.6, "r²SCAN-D4": -80.4, "LC-ωPBE-D3(BJ)": -68.4, "ωB97M-V in C-PCM": -88.7}, "energy_without_thermal_terms_by_ωB97M-V_kJ_per_mol": -143.9, "centre": "Sn6", "centre's_charge": 1.98, "centre's_neighbours": [{"atoms": "Sn6–O5", "group": "OH(Zn), which leaves", "length_ang": 3.015, "bond_order": 0.08, "charge": -1.1, "hydrogen_bonds_accepted": 1}, {"atoms": "Sn6–O7", "group": "OH", "length_ang": 2.033, "bond_order": 0.58, "charge": -0.9, "hydrogen_bonds_accepted": 1, "angle_from_the_leaving_atom": 78}, {"atoms": "Sn6–O8", "group": "OH", "length_ang": 2.008, "bond_order": 0.64, "charge": -0.95, "hydrogen_bonds_accepted": 0, "angle_from_the_leaving_atom": 167}, {"atoms": "Sn6–O9", "group": "OH", "length_ang": 2.064, "bond_order": 0.52, "charge": -0.9, "hydrogen_bonds_accepted": 1, "angle_from_the_leaving_atom": 97}, {"atoms": "Sn6–F10", "group": "F", "length_ang": 2.044, "bond_order": 0.43, "charge": -0.7, "hydrogen_bonds_accepted": 0, "angle_from_the_leaving_atom": 80}, {"atoms": "Sn6–O12", "group": "OH", "length_ang": 2.013, "bond_order": 0.61, "charge": -0.92, "hydrogen_bonds_accepted": 1, "angle_from_the_leaving_atom": 60}], "other_imaginary_modes_counted_as_real_per_cm": ["9i"]}, {"point": "the products' complex", "molecules": "SnH₅O₅F²⁻ + ZnH₁₀O₅²⁺", "free_energy_at_25_C_kJ_per_mol": {"ωB97M-V": -114.3, "PBE0-D3(BJ)": -98.3, "r²SCAN-D4": -119.6, "LC-ωPBE-D3(BJ)": -110.6, "ωB97M-V in C-PCM": -117.9}, "energy_without_thermal_terms_by_ωB97M-V_kJ_per_mol": -170.5, "centre": "Sn6", "centre's_charge": 1.96, "centre's_neighbours": [{"atoms": "Sn6–O5", "group": "OH₂(Zn), which leaves", "length_ang": 4.078, "bond_order": 0, "charge": -0.86, "hydrogen_bonds_accepted": 0}, {"atoms": "Sn6–O4", "group": "OH", "length_ang": 2.066, "bond_order": 0.54, "charge": -1.0, "hydrogen_bonds_accepted": 0}, {"atoms": "Sn6–O7", "group": "OH", "length_ang": 2.065, "bond_order": 0.54, "charge": -0.99, "hydrogen_bonds_accepted": 0}, {"atoms": "Sn6–O8", "group": "OH", "length_ang": 2.09, "bond_order": 0.47, "charge": -0.91, "hydrogen_bonds_accepted": 1}, {"atoms": "Sn6–O9", "group": "OH", "length_ang": 2.081, "bond_order": 0.48, "charge": -0.91, "hydrogen_bonds_accepted": 1}, {"atoms": "Sn6–F10", "group": "F", "length_ang": 2.06, "bond_order": 0.41, "charge": -0.72, "hydrogen_bonds_accepted": 0}, {"atoms": "Sn6–O12", "group": "OH", "length_ang": 2.092, "bond_order": 0.47, "charge": -0.9, "hydrogen_bonds_accepted": 1}]}], "barrier": {"at_25_C_kJ_per_mol": {"ωB97M-V": 61.9, "PBE0-D3(BJ)": 58.4, "r²SCAN-D4": 61.6, "LC-ωPBE-D3(BJ)": 63.1, "ωB97M-V in C-PCM": 60.8}, "range_over_the_methods_kJ_per_mol": 4.7, "that_range_as_percent_of_ωB97M-V's_barrier": 8, "by_ωB97M-V_it_runs": "from intermediate 1 to saddle 2", "its_parts_by_ωB97M-V_kJ_per_mol": {"energy_in_a_vacuum": 12.4, "the_continuum": 49.5, "zero_point_energy": 0.9, "thermal_enthalpy": -1.1, "minus_T_times_entropy": 0.2}, "the_same_rise_by_the_structures'_B3LYP-D4_kJ_per_mol": 60.1}, "rates": [{"celsius": 25, "barrier_by_ωB97M-V_kJ_per_mol": 61.9, "log10_of_the_rate_per_second_with_1_mol_per_L_of_etchant": {"ωB97M-V": 1.9, "PBE0-D3(BJ)": 2.6, "r²SCAN-D4": 2.0, "LC-ωPBE-D3(BJ)": 1.7, "ωB97M-V in C-PCM": 2.1}}, {"celsius": 80, "barrier_by_ωB97M-V_kJ_per_mol": 62.2, "log10_of_the_rate_per_second_with_1_mol_per_L_of_etchant": {"ωB97M-V": 3.7, "PBE0-D3(BJ)": 4.2, "r²SCAN-D4": 3.7, "LC-ωPBE-D3(BJ)": 3.5, "ωB97M-V in C-PCM": 3.8}}], "another_path": {"mechanism": "binding first: the metal takes a new group, beside its waters or in place of one, and the bond breaks afterwards", "points": ["the reactants' complex", "saddle 1", "intermediate 1", {"point": "saddle 3", "what": "Between the two ends of its descents, H14 moves from O3 to O11 and H23 moves from O11 to O5.", "unstable_mode_per_cm": "928i", "that_mode_mostly_changes": ["O5–H23", "O11–H23", "O3–H14"], "free_energy_at_25_C_kJ_per_mol": {"ωB97M-V": -85.7, "PBE0-D3(BJ)": -78.6, "r²SCAN-D4": -104.3, "LC-ωPBE-D3(BJ)": -86.6, "ωB97M-V in C-PCM": -94.1}, "energy_without_thermal_terms_by_ωB97M-V_kJ_per_mol": -137.9, "centre": "Sn6", "centre's_charge": 1.97, "centre's_neighbours": [{"atoms": "Sn6–O5", "group": "OH(Zn), which leaves", "length_ang": 2.212, "bond_order": 0.33, "charge": -0.83, "hydrogen_bonds_accepted": 1}, {"atoms": "Sn6–O7", "group": "OH", "length_ang": 2.043, "bond_order": 0.57, "charge": -0.98, "hydrogen_bonds_accepted": 0, "angle_from_the_leaving_atom": 87}, {"atoms": "Sn6–O8", "group": "OH", "length_ang": 2.076, "bond_order": 0.49, "charge": -0.91, "hydrogen_bonds_accepted": 1, "angle_from_the_leaving_atom": 85}, {"atoms": "Sn6–O9", "group": "OH", "length_ang": 2.046, "bond_order": 0.57, "charge": -0.98, "hydrogen_bonds_accepted": 0, "angle_from_the_leaving_atom": 178}, {"atoms": "Sn6–F10", "group": "F", "length_ang": 2.044, "bond_order": 0.43, "charge": -0.7, "hydrogen_bonds_accepted": 0, "angle_from_the_leaving_atom": 85}, {"atoms": "Sn6–O12", "group": "OH", "length_ang": 2.069, "bond_order": 0.51, "charge": -0.9, "hydrogen_bonds_accepted": 1, "angle_from_the_leaving_atom": 86}], "other_changing_bonds": [{"atoms": "O3–H14", "length_ang": 1.36, "bond_order": 0.31}, {"atoms": "O5–H23", "length_ang": 1.219, "bond_order": 0.41}, {"atoms": "O11–H14", "length_ang": 1.103, "bond_order": 0.54}, {"atoms": "O11–H23", "length_ang": 1.206, "bond_order": 0.43}]}, {"point": "intermediate 2", "what": "an intermediate with the bond whole, and a new group other than water on the metal", "molecules": "SnZnH₁₃O₉F + H₂O", "free_energy_at_25_C_kJ_per_mol": {"ωB97M-V": -92.6, "PBE0-D3(BJ)": -78.9, "r²SCAN-D4": -99.2, "LC-ωPBE-D3(BJ)": -88.9, "ωB97M-V in C-PCM": -100.1}, "energy_without_thermal_terms_by_ωB97M-V_kJ_per_mol": -153.7, "centre": "Sn6", "centre's_charge": 1.98, "centre's_neighbours": [{"atoms": "Sn6–O5", "group": "OH₂(Zn), which leaves", "length_ang": 2.308, "bond_order": 0.26, "charge": -0.74, "hydrogen_bonds_accepted": 0}, {"atoms": "Sn6–O7", "group": "OH", "length_ang": 2.034, "bond_order": 0.59, "charge": -0.97, "hydrogen_bonds_accepted": 0, "angle_from_the_leaving_atom": 85}, {"atoms": "Sn6–O8", "group": "OH", "length_ang": 2.065, "bond_order": 0.51, "charge": -0.9, "hydrogen_bonds_accepted": 1, "angle_from_the_leaving_atom": 83}, {"atoms": "Sn6–O9", "group": "OH", "length_ang": 2.036, "bond_order": 0.59, "charge": -0.98, "hydrogen_bonds_accepted": 0, "angle_from_the_leaving_atom": 178}, {"atoms": "Sn6–F10", "group": "F", "length_ang": 2.037, "bond_order": 0.43, "charge": -0.7, "hydrogen_bonds_accepted": 0, "angle_from_the_leaving_atom": 83}, {"atoms": "Sn6–O12", "group": "OH", "length_ang": 2.057, "bond_order": 0.52, "charge": -0.89, "hydrogen_bonds_accepted": 1, "angle_from_the_leaving_atom": 84}]}, {"point": "saddle 4", "what": "Between the two ends of its descents, Sn6–O5 breaks.", "unstable_mode_per_cm": "70i", "that_mode_mostly_changes": ["O5–Sn6"], "free_energy_at_25_C_kJ_per_mol": {"ωB97M-V": -74.0, "PBE0-D3(BJ)": -70.0, "r²SCAN-D4": -79.2, "LC-ωPBE-D3(BJ)": -75.1, "ωB97M-V in C-PCM": -84.2}, "energy_without_thermal_terms_by_ωB97M-V_kJ_per_mol": -138.2, "centre": "Sn6", "centre's_charge": 2.0, "centre's_neighbours": [{"atoms": "Sn6–O5", "group": "OH₂(Zn), which leaves", "length_ang": 3.329, "bond_order": 0.04, "charge": -0.85, "hydrogen_bonds_accepted": 0}, {"atoms": "Sn6–O7", "group": "OH", "length_ang": 2.022, "bond_order": 0.59, "charge": -0.87, "hydrogen_bonds_accepted": 1, "angle_from_the_leaving_atom": 71}, {"atoms": "Sn6–O8", "group": "OH", "length_ang": 2.037, "bond_order": 0.56, "charge": -0.89, "hydrogen_bonds_accepted": 1, "angle_from_the_leaving_atom": 80}, {"atoms": "Sn6–O9", "group": "OH", "length_ang": 2.022, "bond_order": 0.6, "charge": -0.89, "hydrogen_bonds_accepted": 1, "angle_from_the_leaving_atom": 74}, {"atoms": "Sn6–F10", "group": "F", "length_ang": 2.062, "bond_order": 0.41, "charge": -0.65, "hydrogen_bonds_accepted": 1, "angle_from_the_leaving_atom": 85}, {"atoms": "Sn6–O12", "group": "OH", "length_ang": 2.001, "bond_order": 0.65, "charge": -0.95, "hydrogen_bonds_accepted": 0, "angle_from_the_leaving_atom": 178}]}, "the products' complex"], "barrier_at_25_C_kJ_per_mol": {"ωB97M-V": 62.7, "PBE0-D3(BJ)": 50.1, "r²SCAN-D4": 62.8, "LC-ωPBE-D3(BJ)": 56.4, "ωB97M-V in C-PCM": 65.2}}, "net_reaction": {"about": "That bond's reaction with the neutral reagent, between separate molecules in the continuum with no explicit water, each at 1 mol/L but for water, which is pure. Against eight measured equilibria, ωB97M-V's net reactions are 28 kJ/mol (109%) too favourable for the four in which HF replaces a borate's OH, and 6 (47%) off on average for the rest. Against the NBS tables (Wagman et al., J. Phys. Chem. Ref. Data 11, Suppl. 2, 1982), ωB97M-V in SMD hydrates a lone HF 14 kJ/mol (43%) too weakly, and a water 4 kJ/mol (16%) too strongly, which by itself makes the side with HF too high.", "smiles": "F + [OH][Zn](<-[OH2])(<-[OH2])[O][Sn]([OH])([OH])[OH] >> [OH][Sn]([OH])([OH])[F] + [OH][Zn]([OH])(<-[OH2])<-[OH2]", "free_energy_at_25_C_kJ_per_mol": {"ωB97M-V": -26.1, "PBE0-D3(BJ)": -21.2, "r²SCAN-D4": -22.7, "LC-ωPBE-D3(BJ)": -27.4, "CCSD(T)": -21.7, "ωB97M-V in C-PCM": -11.2}, "energy_without_thermal_terms_by_ωB97M-V_kJ_per_mol": 7.5}, "starts_in_the_search": 11180, "series": ["Sn(OH)₃ bound to a metal through O, in which what changes is the group that leaves", "Sn(OH)₃–OZn(OH)(H₂O)₂ with each etchant"], "structures_ang": {"the separate cluster": ["O 1.098 -1.063 3.352", "Zn 0.649 -0.524 1.598", "O 0.234 1.559 1.479", "O -1.304 -1.234 1.210", "O 1.498 -0.805 -0.123", "Sn 0.524 -0.113 -1.642", "O 1.264 -0.214 -3.478", "O -1.283 -0.991 -1.502", "O 0.291 1.840 -1.240", "H 2.000 -0.791 3.575", "H 0.158 1.841 0.530", "H -0.598 1.819 1.905", "H -2.008 -0.744 1.663", "H -1.501 -1.165 0.239", "H 1.357 -1.136 -3.773", "H -1.971 -0.546 -2.026", "H -0.407 2.266 -1.766"], "the reactants' complex": ["O -0.118 -2.479 -2.833", "Zn -0.326 -1.127 -1.288", "O -2.141 -0.177 -1.098", "O -0.839 -2.711 -0.006", "O 0.961 -0.427 0.072", "Sn 0.761 1.461 1.009", "O 2.700 1.353 1.650", "O 1.154 2.213 -0.883", "O -1.292 1.406 0.709", "F -1.046 -1.769 2.308", "O 0.209 0.267 2.810", "O 0.507 3.224 2.006", "O 0.375 0.388 -2.597", "H 0.057 -3.399 -2.572", "H -2.822 -0.753 -0.716", "H -1.909 0.509 -0.372", "H -1.663 -3.168 -0.232", "H -0.955 -2.353 0.944", "H 3.164 0.631 1.198", "H 0.656 1.168 -2.016", "H -1.652 2.306 0.678", "H 1.172 -1.107 0.729", "H 0.992 0.001 3.318", "H -0.326 -0.611 2.600", "H 1.365 3.584 2.276", "H 0.555 -2.255 -3.497", "H -0.304 0.730 -3.199", "H 0.766 3.095 -0.998"], "saddle 1": ["O -2.088 0.356 -0.809", "Zn -1.262 -0.919 0.552", "O -0.995 -2.360 -0.975", "O -2.418 -2.291 1.580", "O 0.738 -0.704 0.731", "Sn 1.986 0.207 -0.664", "O 2.135 1.674 -2.045", "O 3.744 -0.765 -0.614", "O 1.030 -1.070 -1.971", "F -0.357 2.083 -1.125", "O -1.516 0.426 2.151", "O 2.431 1.434 0.925", "O -0.054 2.514 1.442", "H -1.397 1.096 -1.001", "H -0.695 -3.223 -0.649", "H -0.207 -1.955 -1.462", "H -2.956 -2.890 1.036", "H -3.015 -1.931 2.256", "H 1.258 2.108 -1.979", "H 3.761 -1.472 -1.279", "H 0.959 -0.672 -2.853", "H 0.878 2.186 1.455", "H -2.430 0.718 2.292", "H -0.984 1.259 1.947", "H 0.957 -0.359 1.612", "H 3.019 2.152 0.639", "H -0.251 2.473 0.469", "H -2.271 -0.074 -1.659"], "intermediate 1": ["O 1.493 0.246 2.362", "Zn 0.603 -1.173 1.075", "O -0.414 -2.672 -0.014", "O 2.036 -0.863 -0.364", "O -0.903 0.105 0.798", "Sn -0.688 1.913 -0.298", "O 0.967 1.219 -1.377", "O 0.610 2.416 1.241", "O -0.568 3.703 -1.293", "F -2.256 2.637 0.800", "O -1.329 -1.488 -2.209", "O -2.004 1.022 -1.630", "O 1.009 -2.617 2.500", "H 2.462 0.217 2.370", "H 0.139 -3.422 -0.284", "H -0.777 -2.272 -0.861", "H 2.056 -1.572 -1.026", "H 0.708 1.035 -2.293", "H 1.667 -0.032 -0.848", "H 1.108 -2.293 3.410", "H -1.271 4.296 -0.987", "H -1.702 -0.358 0.504", "H -2.111 -1.909 -2.595", "H -1.600 -0.540 -2.022", "H -2.156 1.597 -2.396", "H 1.238 1.147 1.969", "H 0.390 -3.365 2.545", "H 1.295 3.024 0.922"], "saddle 2": ["O -0.568 2.300 -1.620", "Zn -1.251 0.360 -0.959", "O 0.389 -0.401 -1.957", "O -2.893 0.591 -2.210", "O -1.157 0.764 0.931", "Sn 1.150 -0.971 1.798", "O -0.288 -2.353 1.407", "O 2.762 -1.782 2.680", "O 1.913 -1.321 -0.088", "F 0.225 -0.672 3.595", "O 1.986 2.173 -0.795", "O 1.397 1.014 1.570", "O -1.880 -1.676 -0.617", "H 0.383 2.370 -1.322", "H 1.025 -0.785 -1.260", "H 0.898 0.279 -2.425", "H -3.699 0.123 -1.933", "H -3.163 1.509 -2.376", "H -0.852 -2.465 2.191", "H 2.659 -1.785 3.645", "H 2.039 -2.271 -0.237", "H -1.795 0.260 1.455", "H 2.446 3.002 -0.595", "H 1.873 1.716 0.082", "H 0.447 1.270 1.452", "H -1.035 3.025 -1.176", "H -1.294 -2.002 0.128", "H -1.716 -2.272 -1.364"], "the products' complex": ["O 1.664 -1.060 0.618", "Zn 1.778 0.249 -0.913", "O 1.137 1.862 0.215", "O -2.753 0.679 3.044", "O 0.134 0.350 -2.081", "Sn -2.319 -0.034 1.154", "O -3.315 -1.817 1.461", "O -0.541 -0.898 1.832", "O -1.348 1.768 0.780", "F -4.040 0.809 0.400", "O 2.632 -1.217 -2.246", "O -1.813 -0.609 -0.793", "O 3.567 1.254 -1.201", "H 3.491 -1.574 -1.966", "H 1.605 1.962 1.057", "H 0.135 1.823 0.447", "H 0.758 -1.001 1.124", "H -3.259 0.007 3.526", "H -4.233 -1.726 1.164", "H -0.412 -0.720 2.776", "H -1.862 2.320 0.172", "H 0.210 -0.133 -2.918", "H 2.063 -1.994 -2.376", "H 4.040 1.090 -2.034", "H -1.933 -1.563 -0.916", "H 1.778 -1.987 0.356", "H -0.678 -0.059 -1.575", "H 3.514 2.219 -1.107"], "saddle 3": ["O 1.490 2.078 2.764", "Zn 0.231 1.065 1.323", "O -1.245 2.345 1.464", "O 1.535 1.445 -0.188", "O -1.063 -0.165 -0.086", "Sn -0.277 -1.692 -1.481", "O -1.705 -2.944 -0.728", "O 1.013 -2.182 0.071", "O 0.408 -3.094 -2.805", "F -1.603 -0.907 -2.823", "O -2.279 1.822 -0.678", "O 1.083 -0.239 -2.048", "O 0.621 -0.747 2.151", "H -1.869 2.232 0.261", "H 0.804 -1.394 1.374", "H 2.259 1.566 3.065", "H 2.470 1.393 0.064", "H 1.018 -3.138 0.229", "H -2.480 -2.958 -1.310", "H -0.927 3.244 1.629", "H 1.168 -2.745 -3.294", "H -1.865 2.299 -1.414", "H -1.706 0.771 -0.527", "H 1.399 0.786 -0.962", "H 0.775 0.218 -2.846", "H 1.024 2.336 3.576", "H -1.685 -0.635 0.496", "H 1.404 -0.760 2.723"], "intermediate 2": ["O 1.617 2.126 2.744", "Zn 0.251 1.148 1.412", "O -1.300 2.261 1.609", "O 1.444 1.480 -0.197", "O -1.113 -0.183 -0.109", "Sn -0.246 -1.782 -1.530", "O -1.710 -2.983 -0.785", "O 0.954 -2.217 0.094", "O 0.472 -3.176 -2.828", "F -1.551 -0.964 -2.863", "O -2.313 2.019 -0.782", "O 1.095 -0.297 -2.006", "O 0.611 -0.705 2.133", "H -1.965 2.302 0.124", "H 0.766 -1.354 1.353", "H 2.421 1.624 2.958", "H 2.390 1.522 0.011", "H 0.870 -3.153 0.334", "H -2.464 -3.010 -1.394", "H -1.068 3.120 1.990", "H 1.247 -2.832 -3.299", "H -1.829 2.553 -1.430", "H -1.608 0.587 -0.544", "H 1.334 0.778 -0.934", "H 0.835 0.139 -2.833", "H 1.233 2.372 3.602", "H -1.768 -0.616 0.465", "H 1.393 -0.759 2.704"], "saddle 4": ["O 1.025 2.186 3.565", "Zn 0.928 1.219 1.943", "O 1.552 2.140 0.225", "O 1.996 -0.511 1.987", "O -0.733 0.490 1.110", "Sn 0.139 -1.132 -1.663", "O 1.279 -1.806 -0.134", "O 1.382 0.477 -1.774", "O -1.447 0.014 -2.172", "F -1.233 -2.544 -1.051", "O -2.148 2.019 -0.545", "O 0.742 -2.091 -3.312", "O -1.936 -1.865 1.471", "H -1.899 1.361 -1.249", "H 1.510 1.502 -0.561", "H 2.454 2.493 0.249", "H 2.959 -0.402 2.011", "H 1.778 -1.028 1.144", "H 0.913 -2.641 0.200", "H 1.169 1.022 -2.549", "H -2.246 -0.537 -2.229", "H -1.656 2.826 -0.762", "H -1.319 1.095 0.581", "H -1.789 -2.211 0.562", "H 0.215 -2.891 -3.470", "H 0.483 2.986 3.518", "H -1.219 -0.350 1.329", "H -2.899 -1.821 1.576"]}, "run_times": ["search by a learned potential (OrbMol-v2) plus a model of solvation (28 atoms): 1,120 s on 32 vCPUs (AMD EPYC).", "convergence of saddles, with the descents to their ends, by B3LYP-D4 in C-PCM water, in PySCF, 8 runs (28 atoms): 489 to 896 s each on 16 vCPUs (AMD EPYC, Intel Xeon).", "relaxation of the lowest candidates by B3LYP-D4 in C-PCM water, in PySCF, 7 runs (28 atoms): 222 to 649 s each on 16 vCPUs (AMD EPYC, Intel Xeon).", "search by a learned potential (OrbMol-v2) plus a model of solvation, 6 runs (11 to 28 atoms): 84 to 1,739 s each on 16 vCPUs (AMD EPYC, Intel Xeon).", "vibrations by B3LYP-D4 in C-PCM water, in PySCF, 11 runs (28 atoms): 694 to 960 s each on 32 vCPUs (AMD EPYC, Intel Xeon).", "def2-TZVPD single points in PySCF, in four functionals in SMD water, and in ωB97M-V also in C-PCM and a vacuum, 15 runs (28 atoms): 759 to 1,294 s each on 8 vCPUs (AMD EPYC, Intel Xeon).", "relaxation of the lowest candidates by B3LYP-D4 in C-PCM water, in PySCF (17 atoms): 304 s on 8 vCPUs (AMD EPYC).", "vibrations by B3LYP-D4 in C-PCM water, in PySCF (17 atoms): 449 s on 16 vCPUs (AMD EPYC).", "relaxation of the lowest candidates by B3LYP-D4 in C-PCM water, in PySCF, 8 runs (2 to 11 atoms): 12 to 191 s each on 4 vCPUs (AMD EPYC, Intel Xeon).", "vibrations by B3LYP-D4 in C-PCM water, in PySCF, 5 runs (2 to 11 atoms): 7 to 200 s each on 4 vCPUs (AMD EPYC, Intel Xeon).", "def2-TZVPD single points in PySCF, in four functionals in SMD water, and in ωB97M-V also in C-PCM and a vacuum, 6 runs (2 to 17 atoms): 11 to 752 s each on 4 vCPUs (AMD EPYC, Intel Xeon).", "search by a learned potential (OrbMol-v2) plus a model of solvation, 2 runs (2 to 8 atoms): 11 to 213 s each on 4 vCPUs (AMD EPYC)."]}